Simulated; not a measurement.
{"formula": "Ba2InAlO5", "space_group": "P6_3/mmc", "property": "large polarons", "method": {"name": "r²SCAN, by Fröhlich's model and Feynman's solution of it, from the band masses, the Born charges and the vibrations at Γ", "program": "dft", "known_error": "In our tests on six simple semiconductors and halides, the electrons' coupling lay within 20% of the value that follows from measurements in five (listed by Devreese, arXiv:cond-mat/0004497) and was half of it in CuCl (whose measured phonon we took from memory), and holes, edges of d or f bands and compounds of Pb, Bi or Po weren't tested."}, "notes": ["Spin–orbit coupling is left out. Where an edge is made of the levels of In, other than s levels, it can change that carrier's mass severalfold, and the other values change with the mass.", "Masses are in electron masses, at the polar phonons' energy from each band edge, and α is the Fröhlich coupling. The model leaves out short-range forces, which can trap a carrier whatever its α.", "The remaining notes are on the crystal's structure and ground state.", "A real form can lie above another if it is made at high pressure or temperature. DFT can also misrank two forms, as r²SCAN puts rutile above anatase, and hcp Co above bcc.", "The gap of an oxide of Zn, Cd, In or tetravalent Sn in r²SCAN is often half the real one."], "caution": "Some of these results are doubtful; see the notes after them.", "structure": {"cell": {"a": 5.86, "c": 19.765}, "sites": [["Ba", "2a", 0, 0, 0], ["Ba", "2c", "1/3", "2/3", 0.25], ["Ba", "4f", "1/3", "2/3", 0.6057], ["In", "4f", "1/3", "2/3", 0.0667], ["Al", "4e", 0, 0, 0.1631], ["O", "2b", 0, 0, 0.25], ["O", "6g", 0.5, 0, 0], ["O", "12k", 0.1633, 0.3266, 0.1338]], "relaxed_in": "r²SCAN", "starting_structure": "a measured one from the Crystallography Open Database"}, "values": {"electron_frohlich_coupling": null, "electron_polaron_binding_meV": null, "electron_polaron_mass_m_e": null, "hole_frohlich_coupling": null, "hole_polaron_binding_meV": null, "hole_polaron_mass_m_e": null, "mean_longitudinal_polar_phonon_meV": null}, "ground_state": {"method": "r²SCAN", "program": "dft", "energy_above_hull_meV_per_atom": 18, "magnetic_order": "none"}, "notes_on_the_results": {"notes": ["A vibration at Γ is imaginary, at 96i cm⁻¹, so the crystal would distort. That vibration's kinetic energy is 89% O and 10% Ba.", "ε∞ is 3.53. What follows is for the undistorted crystal, and leaves out any vibration that stays imaginary with the long wave's own field. By the others, 1/ε∞ − 1/ε₀, as a mean over directions, is 0.231. The longitudinal polar modes that screen most lie between 18 and 99 meV. One mean stands for them only roughly. Of all this, only ε∞ counts as a value.", "Electrons, at Γ: the conductivity mass is 0.47, and α uses ⟨√m⟩² = 0.47. Summed over the polar modes, α is 2.85, and with a mean phonon of 45 meV the length √(ħ/2mω) is 13.4 Å. The polaron is bound by 134 meV, and its mass is 0.84. None of these numbers for the electrons counts as a value, since the crystal would distort.", "Holes, at Γ: the conductivity mass is 3.3, and α uses ⟨√m⟩² = 4.5, over 4 bands. Summed over the polar modes, α is 8.81, and with a mean phonon of 45 meV the length √(ħ/2mω) is 4.3 Å. The polaron is bound by 502 meV, and its mass is 130. The bands' mixing, which is left out, would make the polaron heavier. By direction and band, the masses run from about 0.44 to 110 or more, so one mass stands for them only roughly. The polaron's binding and mass are unsure, since so strongly coupled a carrier may well trap itself and hop, which a large polaron's model doesn't describe. None of these numbers for the holes counts as a value, since the crystal would distort.", "The remaining notes are on the crystal's structure and ground state.", "The crystal lies 18 meV per atom above another structure of this formula, one built by analogy with a form of Ba₂InGaO₅, in space group Imma."]}, "run_times": {"this_property": ["r²SCAN DFPT Γ-point phonons, permittivity and Born charges with their ground state (36 atoms, 50 k-points, further k-points of its own for the field's response): 2.9 min on 16 vCPUs (AMD EPYC).", "r²SCAN single point with band energies (36 atoms, 32 k-points, bands at 42 k-points): 20 s on 16 vCPUs (AMD EPYC).", "Together these used 52 vCPU-minutes."]}}